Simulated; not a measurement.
{"formula": "La(SeO4)Cl", "space_group": "C2/m", "property": "refractive index and optical absorption", "method": {"name": "r²SCAN by independent particles, moved to HSE06's gap, without excitons, local fields, phonons or spin–orbit coupling", "program": "dft", "known_error": "In our tests on 54 crystals with direct gaps over 1.2 eV, it missed the refractive index measured below the gap by 3% on average, while Abbe numbers were about a quarter too high, and absorption near the edge was often only half the measured."}, "notes": ["Local fields, which are strong in a molecule or a molecular ion, would lower the index most along its bonds, and can halve the birefringence. r²SCAN misplaces the f levels of La, so the transitions from or to them are unreliable.", "Coordinates of k are in the reciprocal axes of the conventional cell.", "The remaining notes are on the crystal's structure and ground state.", "The gap in r²SCAN is typically 20 to 30% too narrow, by our tests."], "values": {"refractive_index_at_long_wavelengths": 1.77, "electronic_permittivity": 3.12, "refractive_index_at_589_nm": 1.79, "refractive_index_at_589_nm_by_polarisation": {"along b": 1.73, "at 3° from c": 1.81, "nearly perpendicular to the bc plane": 1.84}, "birefringence_at_long_wavelengths": 0.108, "birefringence_at_589_nm": 0.117, "abbe_number": 43, "onset_of_direct_absorption_at_1_per_μm_eV": 5.4, "onset_above_band_gap_eV": 0.45, "onset_of_direct_absorption_at_10_per_μm_eV": 6.0, "direct_absorption_at_589_nm_per_μm": 0, "efficiency_of_an_ideal_solar_cell_0.5_μm_thick_by_direct_absorption_percent": 0.0}, "structure": {"cell": {"a": 10.283, "b": 7.422, "c": 6.891, "beta": 104.22}, "sites": [["La", "4i", 0.2252, 0, 0.1391], ["Se", "4i", 0.3645, 0, 0.7371], ["Cl", "4i", 0.0252, 0, 0.7654], ["O", "4i", 0.2823, 0, 0.5038], ["O", "4i", 0.4749, 0, 0.239], ["O", "8j", 0.1826, 0.3275, 0.1415]], "relaxed_in": "r²SCAN", "starting_structure": "a calculated one from the Alexandria database"}, "ground_state": {"method": "r²SCAN", "program": "dft", "energy_above_hull_meV_per_atom": 0, "magnetic_order": "none"}, "notes_on_the_results": {"notes": ["Every transition is moved up by 1.11 eV, which makes the least direct gap 4.98 eV, as in HSE06. That is also its band gap, to within 0.02 eV.", "The transition across r²SCAN's least direct gap, at the zone-boundary point k = (1, 0, 0), is forbidden or nearly so: its Kane energy 2|p|²/m is under 0.01 eV. The first transition at that point whose mean Kane energy is 1 eV or more lies 1.39 eV higher.", "Direct absorption that is under 1 per μm, but can still matter in a thick piece, begins at the least direct gap of 4.98 eV.", "Some polarisation reaches 1 per μm at 5.06 eV, and at 5.71 eV all of them do, a spread of 0.65 eV. The first polarisation lies at 24° from c and the last at 7° from c, 32° apart. In between, the strongest absorption falls back to 1.2 per μm, at 5.40 eV.", "Up to 12 eV, the mean ε₂, smoothed by 0.1 eV, has 5 peaks, of which the lowest in energy and the most prominent are 2.5 at 7.4 eV, 4.0 at 8.4 eV, 4.0 at 9.2 eV and 4.1 at 11.6 eV.", "The onsets share the error of HSE06's gap. In our tests on crystals other than halides to which it gave 4 to 6 eV, HSE06 missed 14 measured band gaps by 0.4 eV on average, nearly always too narrow, and 28 edges of absorption by as much, either way."]}, "run_times": {"this_property": ["HSE06 single point with band energies (14 atoms, 3×3×3 k-mesh, bands at 7 k-points): 35 s on 16 vCPUs (AMD EPYC).", "r²SCAN single point with independent-particle optics (14 atoms, 75 k-points, 133 bands, k·p interpolation between the k-points): 36 s on 4 vCPUs (AMD EPYC).", "r²SCAN single point with independent-particle optics (14 atoms, 75 k-points, 1 k-point for the optics, 52 empty bands): 14 s on 4 vCPUs (AMD EPYC).", "Together these used 13 vCPU-minutes."]}}